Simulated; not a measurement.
{"formula": "Bi2S3", "space_group": "Pnma", "property": "a U for most anions' p and metals' d shells, and the gap", "method": {"name": "ACBN0, starting from the crystal as relaxed in r²SCAN+rVV10", "program": "Octopus 16.4; Quantum ESPRESSO 7.5", "run_in": "PBEsol+U by ACBN0", "as_run": ["Octopus calculated a U, less its J, for each shell below, from its own orbitals and occupations by ACBN0, self-consistently in PBEsol, without spin or spin–orbit coupling and with no atom moved."], "by_quantity": ["band gap: PBEsol with ACBN0's U's"], "in_general": "ACBN0 gives most anions' p shells and most metals' filled or filling d shells a U, from their Hartree–Fock energy, self-consistently in PBEsol without spin–orbit coupling. Its orbitals aren't orthogonalised, which can change gaps by 1 eV. A magnet starts from its ground state's order, and its orbitals' states aren't searched. On 67 crystals, four magnetic, our tests missed measured gaps by 0.5 eV on average, and by up to 2.4. Octopus calculates the U's and the bands, and Quantum ESPRESSO checks the gap with the same U's. Our own scripts read the gaps from them."}, "notes": ["Octopus calculated a U, less its J, for each shell below, from its own orbitals and occupations by ACBN0, self-consistently in PBEsol, without spin or spin–orbit coupling and with no atom moved.", "The band edges were sought on the k-mesh, and at the ground state's own edges and nearest valleys."], "structure": {"cell": {"a": 11.361, "b": 3.987, "c": 11.076}, "sites": [["Bi", "4c", 0.0132, 0.25, 0.1742], ["Bi", "4c", 0.3393, 0.25, 0.9672], ["S", "4c", 0.0491, 0.25, 0.6286], ["S", "4c", 0.2141, 0.25, 0.3067], ["S", "4c", 0.3784, 0.25, 0.5573]], "relaxed_in": "r²SCAN+rVV10", "starting_structure": "a measured one from the Crystallography Open Database"}, "values": {"band_gap_by_ACBN0_in_eV": 1.98, "mean_U_of_the_most_electronegative_anion's_p_shell_by_ACBN0_in_eV": 3.8}, "notes_on_the_results": {"notes": ["Hubbard U: Bi1 5d 15.60, Bi2 5d 15.60, S1 3p 3.90, S2 3p 3.78 and S3 3p 3.82 eV. No other shell gets one. A state counts towards a U by its share on that shell, so the U is smaller, often by half, where the shell's band mixes with another.", "Band gap: those U's give 1.98 eV (Quantum ESPRESSO, which checks it, gives 1.99 eV). It is direct. In plain PBEsol, on the same structure, the gap is 1.28 eV."]}, "run_times": {"this_calculation": ["Octopus, PBEsol ACBN0 self-consistent DFT+U ground state with a second run without U (20 atoms, 16 k-points, 24×66×68 real-space grid): 66 min on 16 vCPUs (AMD EPYC)."]}}